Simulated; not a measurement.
{"formula": "C28H34N8O8S2", "space_group": "P-1", "property": "refractive index and optical absorption", "method": {"name": "r²SCAN+rVV10 by independent particles, moved to HSE06's gap, without excitons, local fields, phonons or spin–orbit coupling", "program": "dft", "known_error": "In our tests on three crystals of molecules or rare-gas atoms the refractive index was 6 to 9% too high, partly because their relaxed cells are denser than the measured ones."}, "notes": ["Local fields, which are strong in a molecule or a molecular ion, would lower the index most along its bonds, and can halve the birefringence, though they hardly changed a carbonate's.", "The onsets rest on HSE06's gap, which is too narrow in such crystals, and leave out excitons, which lower a real edge and so take back much of that error, or reverse it. In our two tests, that gap lay 0.3 and 0.4 eV above the measured edge of absorption.", "Coordinates of k are in the reciprocal axes of the conventional cell.", "The remaining notes are on the crystal's structure and ground state.", "In a crystal of molecules, the gap in r²SCAN+rVV10 was typically 35 to 45% narrower than by G₀W₀ in our tests."], "structure": {"cell": {"a": 6.039, "b": 7.249, "c": 17.479, "alpha": 88.76, "beta": 98.18, "gamma": 97.16}, "sites": [["C", "2i", -0.0013, 0.263, 0.303], ["C", "2i", 0.0433, 0.6771, 0.6264], ["C", "2i", 0.0632, 0.2429, 0.0771], ["C", "2i", 0.1254, 0.4359, 0.4205], ["C", "2i", 0.127, 0.2462, 0.7309], ["C", "2i", 0.1425, 0.1994, 0.6559], ["C", "2i", 0.2081, 0.3145, 0.2785], ["C", "2i", 0.3011, 0.2162, 0.7897], ["C", "2i", 0.3363, 0.4843, 0.3965], ["C", "2i", 0.3314, 0.1235, 0.6389], ["C", "2i", 0.3767, 0.4249, 0.3253], ["C", "2i", 0.4756, 0.9846, 0.457], ["C", "2i", 0.4946, 0.9067, 0.3024], ["C", "2i", 0.4891, 0.1404, 0.7731], ["H", "2i", -0.0191, 0.306, 0.744], ["H", "2i", 0.0111, 0.2211, 0.6089], ["H", "2i", 0.0641, 0.5241, 0.0781], ["H", "2i", 0.1317, 0.8234, 0.7338], ["H", "2i", 0.1132, 0.9718, 0.0771], ["H", "2i", 0.2048, 0.7148, 0.6066], ["H", "2i", 0.2357, 0.9238, 0.9217], ["H", "2i", 0.2393, 0.6871, 0.9049], ["H", "2i", 0.2407, 0.2672, 0.2232], ["H", "2i", 0.3263, 0.4487, 0.0791], ["H", "2i", 0.3187, 0.1261, 0.0419], ["H", "2i", 0.3264, 0.8825, 0.443], ["H", "2i", 0.3473, 0.9656, 0.3145], ["H", "2i", 0.3765, 0.8822, 0.181], ["H", "2i", 0.4664, 0.5686, 0.4343], ["H", "2i", 0.4461, 0.1153, 0.4268], ["H", "2i", 0.4611, 0.5348, 0.6938], ["O", "2i", 0.0476, 0.2545, 0.8945], ["O", "2i", 0.3306, 0.0842, 0.5636], ["O", "2i", 0.3749, 0.4831, 0.8906], ["O", "2i", 0.4257, 0.1685, 0.936], ["N", "2i", 0.099, 0.5115, 0.4919], ["N", "2i", 0.1507, 0.795, 0.9114], ["N", "2i", 0.1554, 0.4179, 0.0721], ["N", "2i", 0.1889, 0.1044, 0.0732], ["S", "2i", 0.2869, 0.2849, 0.8848]], "relaxed_in": "r²SCAN+rVV10", "starting_structure": "a measured one from the Crystallography Open Database"}, "values": {"refractive_index_at_long_wavelengths": 1.75, "electronic_permittivity": 3.05, "refractive_index_at_589_nm": 1.8, "refractive_index_at_589_nm_by_polarisation": {"at 22° from b": 1.6, "at 33° from a": 1.76, "at 31° from c": 2.03}, "birefringence_at_long_wavelengths": 0.339, "birefringence_at_589_nm": 0.428, "abbe_number": 15, "onset_of_direct_absorption_at_1_per_μm_eV": 3.32, "onset_above_band_gap_eV": 0.02, "onset_of_direct_absorption_at_10_per_μm_eV": 3.68, "direct_absorption_at_589_nm_per_μm": 0, "efficiency_of_an_ideal_solar_cell_0.5_μm_thick_by_direct_absorption_percent": 1.6}, "ground_state": {"method": "r²SCAN+rVV10", "program": "dft", "energy_above_hull_meV_per_atom": 194, "magnetic_order": "none"}, "notes_on_the_results": {"notes": ["Every transition is moved up by 1.07 eV, which makes the least direct gap 3.30 eV, as in HSE06. That is also its band gap.", "The transition across r²SCAN+rVV10's least direct gap, at the zone-boundary point k = (0.5, 0, 0), is forbidden or nearly so: its Kane energy 2|p|²/m is under 0.01 eV. The first transition at that point whose mean Kane energy is 1 eV or more lies 0.41 eV higher.", "Some polarisation reaches 1 per μm at 3.30 eV, and each has done so by 4.26 eV. But they don't all reach it at once until 5.34 eV.", "Up to 10 eV, the mean ε₂, smoothed by 0.1 eV, has 5 peaks, of which the lowest in energy and the most prominent are 3.9 at 3.8 eV, 3.0 at 5.6 eV, 3.6 at 6.5 eV and 2.0 at 7.7 eV."]}, "run_times": {"this_property": ["HSE06 single point with band energies (80 atoms, 12 k-points, bands at 6 k-points): 83 s on 32 vCPUs (Intel Xeon).", "r²SCAN+rVV10 single point with independent-particle optics (80 atoms, 24 k-points, 12-point k-mesh for the optics, 309 bands, k·p interpolation between the k-points): 85 s on 16 vCPUs (Intel Xeon).", "r²SCAN+rVV10 single point with independent-particle optics (80 atoms, 24 k-points, 1 k-point for the optics, 102 empty bands): 69 s on 16 vCPUs (Intel Xeon).", "Together these used 85 vCPU-minutes."]}}